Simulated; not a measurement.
{"formula": "BaAg2SnF8", "space_group": "P2/m", "property": "Mössbauer parameters", "of": {"nucleus": "119Sn"}, "method": {"name": "r²SCAN", "program": "dft", "known_error": "In our tests its isomer shifts missed 27 measured ones by 0.12 mm/s on average, and its splittings were typically a quarter off, and too large for tin(II)."}, "notes": ["The parameters are for atoms at rest. Velocities are for the γ ray of 23.87 keV. The splitting has the sign of eQVzz, for the excited level's tabulated quadrupole moment Q of −132 mb (Stone, IAEA, INDC(NDS)-0833, 2021).", "The isomer shift is against CaSnO₃ or SnO₂, from the density at the nucleus by a straight line that is fitted to the measured shifts of 27 sites. How well it ranks similar crystals hasn't been tested.", "Spin–orbit coupling is left out, which can move the gradients at and beside Sn. In our tests it moved some heavy elements' by next to nothing, and Bi's in Bi₂Se₃ by over half.", "The remaining notes are on the crystal's structure and ground state.", "r²SCAN puts Cu's and Ag's filled d levels too high, so such a compound's gap is typically 1 to 2 eV too narrow, and can close."], "structure": {"cell": {"a": 4.48, "b": 7.812, "c": 5.542, "beta": 97.31}, "sites": [["Ag", "2i", 0, 0.2487, 0], ["Ba", "1g", 0.5, 0, 0.5], ["Sn", "1h", 0.5, 0.5, 0.5], ["F", "2m", 0.0308, 0, 0.7558], ["F", "2n", 0.1166, 0.5, 0.2816], ["F", "4o", 0.3897, 0.3091, 0.7092]], "relaxed_in": "r²SCAN", "starting_structure": "a calculated one from the Alexandria database"}, "values": {"sites": {"Sn": {"isomer_shift_mm_per_s": -0.22, "quadrupole_splitting_mm_per_s": -0.71, "Vzz_1e21_V_per_m2": 8.48, "asymmetry": 0.22, "Vzz_axis": "at 69° to its shortest bond (to F)"}}}, "ground_state": {"method": "r²SCAN", "program": "dft", "energy_above_hull_meV_per_atom": 73, "magnetic_order": "none"}, "notes_on_the_results": {"notes": ["By Löwdin's projections, Sn's valence shell holds 0.72 s and 1.22 p electrons, of which the p orbital along the axis of Vzz holds 0.39 electrons, and the two across it 0.42 each on average. These counts move charge from anions to cations, so they compare only between sites with like neighbours, and to about 0.03 electron. In our tests an imbalance of under 0.2 electron followed the gradient poorly. In a few test crystals an s electron was worth about +3.6 mm/s of shift, and a p electron −0.4."]}, "run_times": {"this_property": ["r²SCAN single point with electric field gradients (12 atoms, 216 k-points): 31 s on 4 vCPUs (AMD EPYC).", "r²SCAN single point (12 atoms, 216 k-points): 29 s on 4 vCPUs (AMD EPYC).", "Together these used 4.0 vCPU-minutes."]}}